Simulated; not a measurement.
{"formula": "ThSnTe3", "space_group": "P2_1/m", "property": "band gap", "method": {"name": "HSE06, without phonons or spin–orbit coupling, but for the values that name the coupling", "program": "dft", "known_error": "In our tests on 150 semiconductors to which it gave 1 to 4 eV, HSE06 missed the measured gap by 0.3 eV on average, and was up to about 1 eV too narrow in ionic ones."}, "notes": ["The change that spin–orbit coupling makes to the gap is from HSE06 made self-consistent with it.", "Coordinates of k are in the reciprocal axes of the conventional cell."], "structure": {"cell": {"a": 8.665, "b": 4.37, "c": 9.553, "beta": 110.73}, "sites": [["Th", "2e", 0.014, 0.25, 0.2362], ["Sn", "2e", 0.5625, 0.25, 0.3065], ["Te", "2e", 0.1567, 0.25, 0.6059], ["Te", "2e", 0.1936, 0.25, 0.9935], ["Te", "2e", 0.6846, 0.25, 0.6407]], "relaxed_in": "r²SCAN+rVV10", "starting_structure": "a calculated one from the Alexandria database"}, "values": {"band_gap_eV": 1.05, "gap_type": "direct", "valence_top_at": "Γ", "conduction_bottom_at": "Γ", "least_direct_gap_eV": 1.05, "band_gap_with_spin_orbit_eV": 1.01, "least_direct_gap_with_spin_orbit_eV": 1.01}, "ground_state": {"method": "r²SCAN+rVV10", "program": "dft", "energy_above_hull_meV_per_atom": 21, "band_gap_eV": 0.86, "band_gap_with_spin_orbit_eV": 0.83, "magnetic_order": "none"}, "notes_on_the_results": {"notes": ["The valence bands are as high at the zone-boundary point k = (0.5, 0, −0.5), to within 0.01 eV."]}, "run_times": {"this_property": ["HSE06 single point with band energies, 2 runs (10 atoms): 43 s (12 k-points, bands at 1 k-point) and 52 s (50 k-points, bands at 5 k-points) on 16 vCPUs (Intel Xeon).", "HSE06+SOC single point with band energies (10 atoms, 12 k-points, bands at 1 k-point): 1.8 min on 16 vCPUs (Intel Xeon).", "Together these used 53 vCPU-minutes."]}}